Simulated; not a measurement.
{"formula": "Rb2MoS4", "space_group": "Pnma", "property": "surface energy and band edges", "of": {"face": "(1 0 0)", "termination": "RbS2, with S at 0.54 Å, half a plane of Mo at 0.91 Å and Rb at 2.91 Å beneath it as cut"}, "method": {"name": "r²SCAN+rVV10 on a slab, with HSE06 for the band edges that are marked so", "program": "dft", "known_error": "In our tests on ten faces, ionisation energies were on average 0.4 eV off in HSE06 and 0.8 in r²SCAN, and up to 1.1 and 1.7 too low (MgO), and seven faces' affinities 0.3 and 0.4 eV off on average, and up to 0.9 and 1.2; the surface energy is untested."}, "notes": ["The band edges are the crystal's own, and leave out the face's states in the gap.", "The cut isn't flat, but goes round some atoms.", "The cut breaks 23.3 Rb–S (3.32 to 3.94 Å) bonds per nm², for the two new faces together.", "The slab is bare and stoichiometric. A learned potential (PET-OMat) chose its cut and starting positions, from which r²SCAN+rVV10 relaxed it, with its middle held. A reconstruction may have been missed.", "The remaining notes are on the crystal's structure and ground state.", "The gap in r²SCAN+rVV10 is typically 20 to 30% too narrow, by our tests."], "values": {"surface_energy_J_per_m2": 0.34, "ionisation_energy_eV": 5.86, "electron_affinity_eV": 4.13, "ionisation_energy_hse06_eV": 6.19, "electron_affinity_hse06_eV": 3.9, "gap_at_face_eV": 1.31, "filled_surface_states_above_valence_top_eV": 0.42, "tensile_surface_stress_averaged_over_directions_N_per_m": 0.1, "outer_atoms_move_out_from_slab_middle_A": {"S": -0.03, "Rb": 0.01}}, "structure": {"cell": {"a": 9.619, "b": 6.964, "c": 12.34}, "sites": [["Rb", "4c", 0.0413, 0.25, 0.1654], ["Rb", "4c", 0.3404, 0.25, 0.8909], ["Mo", "4c", 0.2513, 0.25, 0.5733], ["S", "4c", 0.2128, 0.25, 0.3988], ["S", "4c", 0.4757, 0.25, 0.6084], ["S", "8d", 0.1544, 0.5032, 0.6446]], "relaxed_in": "r²SCAN+rVV10", "starting_structure": "a measured one from the Crystallography Open Database", "slab": {"atoms": 84, "thickness_A": 28.9, "surface_cell": {"a": 6.96, "b": 12.34, "gamma": 90.0}}}, "ground_state": {"method": "r²SCAN+rVV10", "program": "dft", "energy_above_hull_meV_per_atom": 0, "magnetic_order": "none"}, "notes_on_the_results": {"notes": ["Another cut of this face gives 0.28 J/m²."]}, "run_times": {"this_property": ["The learned potential PET-OMat, first guess at the structure, which DFT may not use (28 atoms): 12 s on 4 vCPUs (AMD EPYC).", "The learned potential PET-OMat, screening and relaxations of candidate slabs, 3 runs (at most 128 atoms): from 97 s (1 face) to 8.0 min (13 faces) on 16 vCPUs, summing to 11 min.", "r²SCAN+rVV10 relaxation in a fixed cell (28 atoms, 6 k-points, cell with vacuum, 6 steps): 2.5 min on 4 vCPUs (Intel Xeon Platinum 8259CL).", "r²SCAN+rVV10 relaxation in a fixed cell, 9 runs (6 k-points, cell with vacuum): from 29 s (56 atoms, 4 steps) to 2.1 min (84 atoms, 6 steps) on 16 vCPUs (AMD EPYC), summing to 8.8 min.", "r²SCAN+rVV10 single point, 4 runs (28 atoms): from 21 s (18 k-points) to 36 s (9 k-points, cell with vacuum) on 4 vCPUs, summing to 1.8 min.", "r²SCAN+rVV10 single point, 14 runs: from 10 s (28 atoms, 24 k-points) to 44 s (84 atoms, 6 k-points, cell with vacuum) on 16 vCPUs (AMD EPYC), summing to 5.8 min.", "r²SCAN+rVV10 single point with band energies, 5 runs (bands at 14 k-points, cell with vacuum): from 54 s (56 atoms, 9 k-points) to 2.2 min (84 atoms, 6 k-points) on 16 vCPUs, summing to 7.8 min.", "r²SCAN+rVV10 single point with band energies, 2 runs (28 atoms, bands at 1 k-point): 20 s (12 k-points) and 23 s (18 k-points) on 4 vCPUs (Intel Xeon).", "HSE06 single point with band energies (28 atoms, 12 k-points, bands at 1 k-point): 43 s on 32 vCPUs (Intel Xeon).", "HSE06 single point, 5 runs (cell with vacuum): from 35 s (28 atoms, 4 k-points) to 1.7 min (56 atoms, 2 k-points) on 16 vCPUs, summing to 6.5 min.", "Together these used 11 vCPU-hours.", "These runs were for 5 cuts of its faces together."]}}